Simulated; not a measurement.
{"formula": "K2AtF", "space_group": "P4/nmm", "property": "relaxed structure and formation energy", "method": {"name": "r²SCAN+rVV10", "program": "our DFT code", "known_error": "On compounds with a large volume per atom in our tests, it missed measured formation enthalpies by 0.06 eV per atom and volumes by 1.7% on average."}, "notes": ["A learned potential took the relaxation's first steps, and DFT finished it. No distortion of lower symmetry was looked for, except any that an order of spins or orbitals brings, so the crystal may be unstable against one.", "The values with spin–orbit coupling rest on a further run, with no atom moved. All the others leave it out. In our tests on six compounds, our DFT code and VASP differed by 0.01 eV per atom on average in the coupling's effect on the formation energy.", "The hull is built from a list of measured and predicted phases of these elements, in the same method. Most of those were relaxed by a learned potential and then loosely by DFT, which in a few left the potential's cell as it was.", "A label such as K1 counts that element's sites, in the structure's order.", "The formation energy is relative to bcc K, solid At₂ (a calculated form, as the solid has never been made) and F₂ molecules.", "Our list of phases has no other structure of this formula, so none was compared.", "Nearly all the compounds of At from which the hull is built are copies of like elements' compounds, so a missing competing phase is likelier than usual.", "Spin–orbit coupling, left out unless a result names it, is strong in At. In our r²SCAN tests it raised four astatides' formation energies by 0.2 eV per At atom, lowered KAtF₄'s by as much, and narrowed the astatides' gaps by up to 0.9 eV.", "Astatine has no stable isotope, so this crystal is radioactive.", "The gap in r²SCAN+rVV10 is typically 20 to 30% too narrow, by our tests.", "With spin–orbit coupling a gap in r²SCAN+rVV10 is usually too narrow, so it needn't be nearer the real one than the gap without."], "structure": {"origin_choice": 2, "cell": {"a": 5.025, "c": 9.941}, "sites": [["K", "2a", 0.75, 0.25, 0], ["K", "2c", 0.25, 0.25, 0.3299], ["At", "2c", 0.25, 0.25, 0.6948], ["F", "2c", 0.25, 0.25, 0.0786]], "relaxed_in": "r²SCAN+rVV10", "before_relaxation": {"source": "a guess, made by putting other elements into another crystal's structure, with its cell estimated from like compounds, by learned potentials and a fit to DFT's volumes", "space_group": "P4/nmm", "origin_choice": 2, "cell": {"a": 5.151, "c": 10.194}, "sites": [["K", "2a", 0.75, 0.25, 0], ["K", "2c", 0.25, 0.25, 0.3239], ["At", "2c", 0.25, 0.25, 0.7034], ["F", "2c", 0.25, 0.25, 0.0756]]}}, "values": {"formation_energy_eV_per_atom": -2.226, "energy_above_hull_meV_per_atom": 2, "band_gap_eV": 4.08, "gap_is_direct": false, "least_direct_gap_eV": 4.1, "density_g_per_cm3": 4.06, "volume_Å3_per_atom": 31.38, "magnetic_order": "none", "formation_energy_with_spin_orbit_eV_per_atom": -2.167, "band_gap_with_spin_orbit_eV": 3.27, "least_direct_gap_with_spin_orbit_eV": 3.29, "dimensions_of_bonding": 3, "is_polar": false, "nearest_neighbours_Å": {"K–F": 2.5, "K–At": 3.56}, "neighbours": {"K1": "4 F at 2.63 Å, 4 K at 3.55 Å and 4 At at 3.94 Å [KF₄At₄ triangular dodecahedron]", "K2": "1 F at 2.50 Å and 5 At (4 at 3.56 and 1 at 3.63 Å) [KFAt₅ octahedron, angles 86 to 94°]", "At": "9 K (4 at 3.56, 1 at 3.63 and 4 at 3.94 Å)", "F": "5 K (1 at 2.50 and 4 at 2.63 Å)"}, "lowest_mixture_of_other_formulas": [{"formula": "KAt", "space_group": "Fm-3m", "share_of_atoms": 0.5, "formation_energy_eV_per_atom": -1.491, "structure_is_by_analogy": true}, {"formula": "KF", "space_group": "Fm-3m", "share_of_atoms": 0.5, "formation_energy_eV_per_atom": -2.967, "structure_is_from": "the Materials Project"}], "energy_above_that_mixture_meV_per_atom": 2}, "notes_on_the_results": {"notes": ["The relaxed crystal is itself among the listed phases, one built by analogy with a form of K₂IF.", "No moments survive from a start with parallel spins.", "The band gap is indirect, from Z to Γ. The least direct gap lies at Γ."]}, "run_times": {"relaxation_and_ground_state": ["The learned potential PET-MAD, first guess at the structure, which DFT may not use (8 atoms): 16 s on 4 vCPUs (AMD EPYC).", "Our DFT code, r²SCAN+rVV10 single point, 3 runs (8 atoms): from 9 s (32 k-points) to 18 s (75 k-points, spin-polarised) on 4 vCPUs (AMD EPYC), summing to 39 s.", "Our DFT code, r²SCAN+rVV10 relaxation (8 atoms, 75 k-points, 10 steps): 59 s on 4 vCPUs (AMD EPYC).", "Our DFT code, r²SCAN+rVV10 single point with band energies, 2 runs (8 atoms, 75 k-points): 11 s (bands at 13 k-points) and 13 s (bands at 43 k-points) on 4 vCPUs (AMD EPYC).", "Our DFT code, r²SCAN+rVV10+SOC single point with band energies, 2 runs (8 atoms, 32 k-points): 16 s (bands at 11 k-points) and 89 s (with a search for the band edges over many further k-points) on 16 vCPUs.", "Together these used 37 vCPU-minutes."]}}